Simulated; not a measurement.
{"formula": "Pd5AgSi", "space_group": "P4/mmm", "property": "relaxed structure and formation energy", "method": {"name": "r²SCAN", "program": "dft", "known_error": "On alloys and other crystals with few anions or none in our tests, it missed measured formation enthalpies by 0.05 eV per atom and volumes by 1.5% on average. Its competing phases and elements may have used any of our builds. Put on one zero, their energies agreed within 0.13 meV per atom in nine of ten, but about one magnetic run in fifty ended in another state."}, "notes": ["A learned potential took the relaxation's first steps, and DFT finished it. No distortion of lower symmetry was looked for, except any that an order of spins or orbitals brings, so the crystal may be unstable against one.", "The hull is built from a list of measured and predicted phases of these elements, in the same method. Most of those were relaxed by a learned potential and then loosely by DFT, which in a few left the potential's cell as it was.", "In our tests the cohesive energies of 22 transition metals missed by 0.4 eV per atom on average, and a compound carries its elements' errors in proportion.", "The states at the Fermi level are averaged over about 0.1 eV.", "A label such as Pd1 counts that element's sites, in the structure's order.", "The formation energy is relative to fcc Pd (ferromagnetic in r²SCAN, unlike the real metal; the moments lower that metal by about 10 meV per Pd atom), fcc Ag and diamond Si.", "Our list of phases has no other structure of this formula, so none was compared."], "values": {"formation_energy_eV_per_atom": -0.354, "energy_above_hull_meV_per_atom": 21, "cohesive_energy_eV_per_atom": 4.36, "band_gap_eV": 0.0, "states_at_fermi_level_per_eV_per_atom": 0.34, "unenhanced_sommerfeld_coefficient_mJ_per_K2_per_mol_of_atoms": 0.8, "density_g_per_cm3": 10.29, "volume_Å3_per_atom": 15.4, "magnetic_order": "none", "dimensions_of_bonding": 3, "is_polar": false, "nearest_neighbours_Å": {"Pd–Si": 2.42, "Pd–Ag": 2.79}, "neighbours": {"Pd1": "4 Ag at 2.79 Å and 8 Pd at 2.85 Å [cuboctahedron]", "Pd2": "2 Si at 2.42 Å (109° apart), 7 Pd (4 at 2.79, 1 at 2.81 and 2 at 2.85 Å) and 2 Ag at 2.85 Å", "Ag": "12 Pd (4 at 2.79 and 8 at 2.85 Å) [cuboctahedron]", "Si": "8 Pd at 2.42 Å [cube]"}, "shortest_distances_of_other_pairs_Å": {"Ag–Ag": 3.95, "Si–Si": 3.95}, "lowest_mixture_of_other_formulas": [{"formula": "Pd9Si2", "space_group": "Pnma", "share_of_atoms": 0.524, "formation_energy_eV_per_atom": -0.451, "structure_is_from": "the Materials Project"}, {"formula": "PdAg", "space_group": "R-3m", "share_of_atoms": 0.286, "formation_energy_eV_per_atom": -0.076, "structure_is_from": "the Materials Project"}, {"formula": "Pd3Si", "space_group": "Pnma", "share_of_atoms": 0.191, "formation_energy_eV_per_atom": -0.608, "structure_is_from": "the Materials Project"}], "energy_above_that_mixture_meV_per_atom": 21}, "structure": {"cell": {"a": 3.948, "c": 6.913}, "sites": [["Pd", "1a", 0, 0, 0], ["Pd", "4i", 0, 0.5, 0.2968], ["Ag", "1c", 0.5, 0.5, 0], ["Si", "1b", 0, 0, 0.5]], "relaxed_in": "r²SCAN", "before_relaxation": {"source": "a calculated one from the Alexandria database", "space_group": "P4/mmm", "cell": {"a": 3.997, "c": 6.951}, "sites": [["Pd", "1a", 0, 0, 0], ["Pd", "4i", 0, 0.5, 0.2966], ["Ag", "1c", 0.5, 0.5, 0], ["Si", "1b", 0, 0, 0.5]]}}, "notes_on_the_results": {"notes": ["No lower state came from starting with parallel spins."]}, "run_times": {"relaxation_and_ground_state": ["The learned potential PET-MAD, first guess at the structure, which DFT may not use (7 atoms): 12 s on 4 vCPUs (AMD EPYC).", "r²SCAN single point, 5 runs (7 atoms): from 6 s (294 k-points, light settings) to 11 s (810 k-points) on 4 vCPUs, summing to 46 s.", "r²SCAN relaxation (7 atoms, 384 k-points, 4 steps): 12 s on 4 vCPUs (AMD EPYC).", "r²SCAN relaxation (7 atoms, 810 k-points, 4 steps): 9 s on 16 vCPUs (AMD EPYC).", "r²SCAN single point with band energies (7 atoms, 392 k-points, bands at 205 k-points): 19 s on 4 vCPUs (Intel Xeon).", "Together these used 8.3 vCPU-minutes."]}}